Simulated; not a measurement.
{"formula": "Sr6HfO8", "space_group": "Fm-3m", "property": "Seebeck coefficient against doping and temperature", "of": {"carriers": "electrons"}, "method": {"name": "Boltzmann equation at a constant relaxation time, on HSE06's bands with spin–orbit coupling, as our own script fitted them to its levels and r²SCAN's", "program": "The DFT code and BoltzTraP2 26.3.1"}, "notes": ["BoltzTraP2 interpolated the bands from 39 k-points that symmetry leaves distinct, and misses further points near the edges by about 3 meV.", "Each mass is that of one parabolic band with as many electrons and the same conductivity or Seebeck coefficient.", "While one sign of carrier conducts, the coefficient depends on how the relaxation time changes with energy, and not on its length. The second set of values has scattering in proportion to the density of states, which in doped crystals missed measurements by more, nearly always falling short, and sometimes had the wrong sign.", "Doping only moves the Fermi level in the static crystal's bands, which is crude at 10²¹ per cm³. Phonon drag and polarons are left out, and whether the crystal can be so doped or so heated isn't calculated.", "The remaining notes are on the crystal's structure and ground state.", "The gap in r²SCAN is typically 20 to 30% too narrow, by our tests."], "caution": "Some of these results are doubtful; see the notes after them.", "values": {"net_doping_per_cm3": [1e+18, 1e+19, 1e+20, 1e+21], "seebeck_coefficient_microvolt_per_K": {"300 K": [-401, -210, -68, -44], "600 K": [-496, -300, -133, -82], "900 K": [-570, -374, -201, -114]}, "seebeck_coefficient_with_scattering_by_density_of_states_microvolt_per_K": {"300 K": [-350, -166, -39, -11], "600 K": [-438, -244, -76, -6], "900 K": [-490, -293, -111, -13]}, "conductivity_over_relaxation_time_1e18_per_ohm_m_s": {"300 K": [0.056, 0.56, 5.2, 39], "600 K": [0.053, 0.53, 5.0, 38], "900 K": [0.049, 0.49, 4.7, 37]}, "fermi_level_above_the_conduction_band_bottom_eV": {"300 K": [-0.06, 0.01, 0.15, 0.46], "600 K": [-0.17, -0.04, 0.13, 0.44], "900 K": [-0.31, -0.12, 0.09, 0.42]}, "conductivity_mass_in_electron_masses": {"300 K": [0.5, 0.51, 0.55, 0.73], "600 K": [0.53, 0.53, 0.57, 0.74], "900 K": [0.57, 0.57, 0.6, 0.75]}, "seebeck_mass_in_electron_masses": {"300 K": [0.49, 0.49, 0.5, 1.5], "600 K": [0.51, 0.51, 0.56, 1.4], "900 K": [0.6, 0.61, 0.69, 1.4]}, "highest_power_factor_over_relaxation_time_1e10_W_per_m_K2_s": {"300 K": 7.6, "600 K": 26, "900 K": 49}, "doping_at_that_power_factor_per_cm3": {"300 K": 1e+21, "600 K": 1e+21, "900 K": 1e+21}, "seebeck_coefficient_at_that_power_factor_microvolt_per_K": {"300 K": -44, "600 K": -82, "900 K": -114}, "with_a_coefficient_of_at_least_100_microvolt_per_K": {"highest_power_factor_over_relaxation_time_1e10_W_per_m_K2_s": {"300 K": 2.8, "600 K": 11}, "doping_at_that_power_factor_per_cm3": {"300 K": 3e+19, "600 K": 3e+20}, "seebeck_coefficient_at_that_power_factor_microvolt_per_K": {"300 K": -135, "600 K": -100}}, "gap_of_these_bands_eV": 5.08}, "structure": {"cell": {"a": 10.132}, "sites": [["Sr", "24d", 0, 0.25, 0.25], ["Hf", "4a", 0, 0, 0], ["O", "8c", 0.25, 0.25, 0.25], ["O", "24e", 0.2098, 0, 0]], "relaxed_in": "r²SCAN", "starting_structure": "a calculated one, made by putting other elements into a structure from the Materials Project or the Crystallography Open Database and relaxing it with the learned potential PET-OMat"}, "ground_state": {"method": "r²SCAN", "program": "dft", "energy_above_hull_meV_per_atom": 24, "magnetic_order": "none"}, "notes_on_the_results": {"notes": ["The bands are r²SCAN's, corrected by a fit to HSE06's own levels at 33 k-points. Near the edges the fit misses a point that is left out of it by about 2 meV, on average.", "The bands have a gap of 5.08 eV, against a gap of 4.11 eV in r²SCAN with spin–orbit coupling.", "Within 0.3 eV of their bottom, the conduction bands have minima at Γ (one valley).", "The highest power factor is sought among the dopings of 10¹⁷ to 10²¹ per cm³ that give the coefficient the carriers' own sign, and leave the Fermi level within 0.5 eV of the gap. At 300, 600 and 900 K it is still rising at one of those limits. At 300 and 600 K its coefficient is under 100 μV/K in size, so the carriers' own conduction of heat would leave a poor thermoelectric."], "on_the_method": {"known_error": "In our only tests with gaps over 1 eV in r²SCAN, on three oxides and TiCoSb, whose gaps reach 2.2 eV, it fell short of all 14 measured coefficients, typically by a third."}}, "run_times": {"this_property": ["r²SCAN+SOC single point with band energies, 3 runs (15 atoms, 4×4×4 k-mesh): from 9 s (bands at 3 k-points) to 30 s (bands at 53 k-points) on 16 vCPUs (AMD EPYC), summing to 54 s.", "r²SCAN+SOC single point with band energies (15 atoms, 4×4×4 k-mesh, bands at 2 k-points): 23 s on 4 vCPUs (AMD EPYC).", "Gaussian-process model of a hybrid's correction to the bands, 3 runs: 1 to 2 s each on 4 vCPUs (AMD EPYC), summing to 4 s.", "HSE06+SOC single point with band energies, 2 runs (15 atoms, 16 k-points, light settings): 2.1 min (bands at 12 k-points) and 3.2 min (bands at 18 k-points) on 16 vCPUs (AMD EPYC).", "BoltzTraP2, band interpolation and Boltzmann transport (15 atoms, 19 bands, 39 irreducible k-points): 7 s on 4 vCPUs (AMD EPYC).", "BoltzTraP2, band interpolation and search for valleys (15 atoms, 19 bands, 39 irreducible k-points): 3 s on 4 vCPUs (AMD EPYC).", "Together these used 1.7 vCPU-hours."]}}